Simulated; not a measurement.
{"formula": "CuRuO4", "space_group": "Pnc2", "property": "magnetic moments under pressure", "method": {"name": "r²SCAN, from cells of slightly less and more volume with the shape and atoms relaxed, at 0 K", "program": "dft", "known_error": "In our tests of r²SCAN on three strongly magnetic metals, the net moment's fall with pressure was within 12% of the measured one in two of them, but three times too small in YFe₂, and in 29 crystals whose d ln m/d ln V was 1 or more, another meta-GGA found no magnetic order in half, and typically differed by a factor of two in the rest."}, "notes": ["The remaining notes are on the crystal's structure and ground state.", "r²SCAN binds monovalent Cu in oxides too weakly against divalent Cu and the metal, by about 0.1 eV for each Cu atom in our test against measurement. So it makes Cu₂O unstable against CuO and Cu, though the real one is stable.", "Without a U, r²SCAN can turn an insulating oxide or halide with moments into a metal.", "r²SCAN can give a metal moments that are too large, or that the real one lacks, and can choose the wrong order."], "caution": "Some of these results are doubtful; see the notes after them.", "structure": {"cell": {"a": 4.899, "b": 4.393, "c": 5.565}, "sites": [["Cu", "2a", 0, 0, 0], ["Ru", "2b", 0.5, 0, 0.3162], ["O", "4c", 0.1791, 0.2284, 0.2718], ["O", "4c", 0.3353, 0.745, 0.5496]], "relaxed_in": "r²SCAN", "starting_structure": "a calculated one from the Alexandria database"}, "values": {"log_moment_slope_with_log_volume": null, "hydrostatic_bulk_modulus_GPa": 193}, "ground_state": {"method": "r²SCAN", "program": "dft", "energy_above_hull_meV_per_atom": 35, "magnetic_order": "antiferromagnetic"}, "notes_on_the_results": {"notes": ["With 2% less and more volume (steps of 0.02 in ln V), and the shape and atoms relaxed, in the same magnetic order, the pressure changes by +4.10 and −3.64 GPa, which is a bulk modulus of 193 GPa. Each 1% of volume changes a by 0.28%, b by 0.44% and c by 0.28%.", "The integral of the spin density's size, which is 0.47 μB per atom, changes by +0.92% when squeezed and by −2.05% when stretched. Those make no single slope, as where the spin state changes. The squeezed side alone gives a d ln m/d ln V of −0.46 and the stretched side −1.02, and neither counts as a result.", "The remaining notes are on the crystal's structure and ground state.", "The ground state leaves out spin–orbit coupling, which is strong on Ru, and can change or remove the moments, and with them the order and any gap."]}, "run_times": {"this_property": ["r²SCAN relaxation in a fixed cell, 8 runs (12 atoms, 720 k-points, spin-polarised): from 56 s (2 steps) to 1.8 min (5 steps) on 16 vCPUs (AMD EPYC), summing to 11 min."]}}